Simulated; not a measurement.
{"series": "an adatom's exchange into the top layer, as the top layers change (dopant: C; crystal: Si; face: (001)-2×1; cover: none)", "what_changes": "the top layers", "about": "These values are gathered from the members' own records, and the series may have further members that aren't given here. A pair of members is compared in the methods that have both. The methods disagree on it if two put it in opposite orders, each by more than any stated margin, and it's otherwise too close to tell if one is within that margin. Signs are counted likewise. A percentage is null where the mean size is within the margin. Agreement between methods doesn't show that they're right.", "quantities": [{"quantity": "the barrier from the lowest earlier minimum on the surface to the saddle, in eV"}, {"quantity": "the largest rise on the whole way from the reactants to the products, any desorption included, in eV"}, {"quantity": "the reaction energy, in eV", "methods_and_checks": ["Plane-wave PAW DFT on slabs in the DFT code, with no zero-point terms. A learned potential proposed the structures, r²SCAN+rVV10 converged them, and any other method is a single point on those. This sort of step hasn't been checked against measurements. Where 17 of our saddles' energies from the gas were set against experiments, mostly for small molecules on silicon and metals, r²SCAN+rVV10 was off by 0.38 eV on average (70% of their mean size), and too low in 16. On the same structures the error was 0.30 eV (55%) in rev-vdW-DF2, 0.28 eV (51%) in RPBE. RPBE has no dispersion term, so can put a state that dispersion binds, as it does a large adsorbed molecule, far too high. The methods' agreement is therefore also counted without it."], "members": [{"member": "the crystal's own", "note": "Its own record lists a doubt. ", "r²SCAN+rVV10": -0.66, "HSE06-D3(BJ)": -0.67, "rev-vdW-DF2": -0.64, "RPBE": -0.62}, {"member": "with its top layer of Ge", "note": "Its own record says why its value may be off, so it's left out here."}, {"member": "with its top layer of Sb", "note": "Its own record lists a doubt. The program warned of one of its states in rev-vdW-DF2 and RPBE.", "r²SCAN+rVV10": -2.18, "HSE06-D3(BJ)": -2.06, "rev-vdW-DF2": -2.0, "RPBE": -2.08}], "agreement": {"margin": 0.03, "all methods but RPBE": {"on_each_member's_sign": {"agree": 2, "disagree": 0}, "on_each_pair's_order": {"agree": 1, "disagree": 0}}, "all methods": {"on_each_member's_sign": {"agree": 2, "disagree": 0}, "on_each_pair's_order": {"agree": 1, "disagree": 0}}, "HSE06-D3(BJ) against r²SCAN+rVV10": {"on_each_member's_sign": {"agree": 2, "disagree": 0}, "on_each_pair's_order": {"agree": 1, "disagree": 0}, "mean_difference": 0.055, "mean_absolute_difference_as_percent_of_the_mean_size": 4.6, "mean_absolute_difference_in_changes_between_members_as_percent_of_their_mean_size": 8.6}, "rev-vdW-DF2 against r²SCAN+rVV10": {"on_each_member's_sign": {"agree": 2, "disagree": 0}, "on_each_pair's_order": {"agree": 1, "disagree": 0}, "mean_difference": 0.1, "mean_absolute_difference_as_percent_of_the_mean_size": 7.0, "mean_absolute_difference_in_changes_between_members_as_percent_of_their_mean_size": 10.5}, "RPBE against r²SCAN+rVV10": {"on_each_member's_sign": {"agree": 2, "disagree": 0}, "on_each_pair's_order": {"agree": 1, "disagree": 0}, "mean_difference": 0.07, "mean_absolute_difference_as_percent_of_the_mean_size": 4.9, "mean_absolute_difference_in_changes_between_members_as_percent_of_their_mean_size": 3.9}}}]}